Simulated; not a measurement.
{"formula": "K3Ce2VS6", "space_group": "C2/m", "property": "Bader charges", "method": {"name": "r²SCAN+rVV10, with Bader's analysis of the density", "program": "our DFT code", "known_error": "In our tests on over 100 crystals, our DFT code's and VASP's mean charges of an element differed by 0.01 e in the median, and by about 0.3 e at most, in perchlorates, where our DFT code's match a calculation with all the electrons."}, "notes": ["A Bader charge is not an oxidation state: in a salt it's usually smaller, and in an alloy it also counts how the atoms share the space.", "Our own script averages the atoms' charges, and gives any maximum of the density on a bond between two like atoms of a non-metal or metalloid to those atoms.", "Electrons between the atoms, as in an electride, count as an atom's unless the density has a maximum there.", "The remaining notes are on the crystal's structure and ground state.", "r²SCAN leaves the 4f electron of trivalent Ce at the Fermi level, which can make an insulator a metal. A partly filled 4f shell has several states in r²SCAN, and a calculation can end in one that is up to 0.1 eV per atom above the lowest.", "Without a U, r²SCAN+rVV10 can turn an insulating sulfide or selenide with moments into a metal, as r²SCAN did GaV₄S₈ in our tests, though most such metals had no gap in HSE06 either.", "r²SCAN+rVV10 can give a metal moments that are too large, or that the real one lacks, and can choose the wrong order."], "caution": "The crystal's structure or ground state is in some doubt; see the notes after the results.", "structure": {"cell": {"a": 6.917, "b": 12, "c": 7.63, "beta": 107.64}, "sites": [["K", "2a", 0, 0, 0], ["K", "4g", 0, 0.3311, 0], ["Ce", "4h", 0, 0.1665, 0.5], ["V", "2d", 0, 0.5, 0.5], ["S", "4i", 0.2546, 0, 0.7015], ["S", "8j", 0.2239, 0.3428, 0.7011]], "relaxed_in": "r²SCAN+rVV10", "starting_structure": "a calculated one from the Alexandria database"}, "values": {"mean_charges_e": {"K": 0.8, "Ce": 1.93, "V": 1.41, "S": -1.28}, "mean_basin_volumes_Å3": {"K": 20.7, "Ce": 19.3, "V": 12.0, "S": 31.5}}, "ground_state": {"method": "r²SCAN+rVV10", "program": "our DFT code", "energy_above_hull_meV_per_atom": 59, "magnetic_order": "ferromagnetic", "kind_of_order_is_decided_in_this_method": false}, "notes_on_the_results": {"notes": ["The remaining notes are on the crystal's structure and ground state.", "The magnetic order is undecided, since the runs disagree on how the lowest states rank.", "The magnetic order is in doubt, since the runs that ranked the orders may have filled the orbitals differently."]}, "run_times": {"this_property": ["Our DFT code, r²SCAN+rVV10 single point with Bader charges (12 atoms, 294 k-points, spin-polarised): 5.0 min on 16 vCPUs (Intel Xeon)."]}}